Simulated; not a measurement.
{"formula": "K2FeF5·H2O", "space_group": "C2/c", "property": "magnetic ordering temperature, exchange couplings and magnons", "method": {"name": "r²SCAN+U (U = 2.5 eV on Fe) fit to collinear orders' energies, with a classical Monte Carlo", "program": "The DFT code and UppASD 6.0.2", "known_error": "On oxides and fluorides with a U it was mostly too low, and came within a quarter of the measured ordering temperature for 7 of 9 in our first test but only 1 of 11 in a second, where it gave 0.1 to 2 times the measured one, and it was far too high for a ferromagnetic iodide."}, "notes": ["The couplings are from the energies of collinear orders, with the relaxed crystal held. 16 runs were made, in cells of up to 44 atoms. The k-meshes have 16 to 32 points.", "The magnons are from linear spin-wave theory without anisotropy.", "The Curie–Weiss temperature is much rougher than an ordering temperature, and can have the wrong sign where couplings compete.", "A coupling's neighbours are the number of such pairs that an atom of its first site has, on average.", "With the same couplings, quantum spins S would have mean-field and Curie–Weiss temperatures (S + 1)/S times as large as these classical ones.", "With a U the couplings and magnons may still be too strong. Classical spins order too low, which can hide that in the temperature.", "The remaining notes are on the crystal's structure and ground state.", "In our tests on five chlorides and bromides, the gap in r²SCAN with a U was up to 1.5 eV too narrow. We have tested no fluoride, whose gap may be several eV too narrow.", "r²SCAN+U can choose the wrong magnetic order, or give one to a crystal that really has none."], "caution": "Some of these results are doubtful; see the notes after them.", "values": {"neel_temperature_K": null, "mean_field_temperature_K": 6.2, "curie_weiss_temperature_K": -7.5, "model_keeps_the_order": true, "magnon_bandwidth_meV": 0.7, "fastest_magnon_speed_km_per_s": 0.41, "slowest_magnon_speed_km_per_s": 0.02, "mean_spins_with_what_they_induce_μB": {"Fe": 5.0}, "chief_couplings": [{"pair": "Fe–Fe", "distance_Å": 5.08, "neighbours": 2, "spins": "opposed", "J_meV": -0.79}, {"pair": "Fe–Fe", "distance_Å": 5.86, "neighbours": 2, "spins": "opposed", "J_meV": -0.06}, {"pair": "Fe–Fe", "distance_Å": 6.1, "neighbours": 2, "spins": "opposed", "J_meV": -0.02}, {"pair": "Fe–Fe", "distance_Å": 6.25, "neighbours": 4, "spins": "parallel", "J_meV": -0.03}, {"pair": "Fe–Fe", "distance_Å": 6.7, "neighbours": 2, "spins": "opposed", "J_meV": -0.01}, {"pair": "Fe–Fe", "distance_Å": 7.87, "neighbours": 4, "spins": "parallel", "J_meV": -0.01}]}, "structure": {"cell": {"a": 9.714, "b": 7.879, "c": 7.868, "beta": 97.92}, "sites": [["K", "8f", 0.2027, 0.004, 0.0381], ["Fe", "4e", 0, 0.2958, 0.25], ["O", "4e", 0, 0.5581, 0.25], ["H", "8f", 0.0293, 0.3729, 0.6564], ["F", "4e", 0, 0.0512, 0.25], ["F", "8f", 0.0793, 0.2959, 0.4911], ["F", "8f", 0.1843, 0.3063, 0.1871]], "relaxed_in": "r²SCAN+U (U = 2.5 eV on Fe)", "starting_structure": "a calculated one from the Materials Project"}, "ground_state": {"method": "r²SCAN+U", "program": "dft", "energy_above_hull_meV_per_atom": 2, "magnetic_order": "antiferromagnetic"}, "notes_on_the_results": {"notes": ["They are fitted to E = −Σ J e·e over pairs of unit vectors, so a positive J favours parallel spins. There are 7 couplings, out to 7.9 Å, which take in those of longer bonds. The fit misses the energies by 0.00 meV per spin, where those energies span 1.8 meV per spin.", "All of one atom's couplings add up to: Fe +1.59 meV. In such a sum each counts as positive where it favours this order. In the model, parallel spins lie 1.8 meV per spin above this order, with the structure held.", "In the model this order is stable against every small turn, so no spiral, canting or other order lies lower.", "In a classical Monte Carlo (UppASD) it orders at 0.87 K, against 6.2 K in mean field. In two directions or three the order has next to no stiffness against a slow twist, since its couplings are weak there, or cancel. The Monte Carlo's figure then rests on what little holds the order together, and on the shape of the sample that was simulated, so it isn't given as a value. Whether and where the real crystal orders would also depend on quantum fluctuations and on the anisotropy, which is left out."]}, "run_times": {"this_property": ["r²SCAN+U single point, 2 runs (22 atoms, 32 k-points, spin-polarised): 17 to 35 s each on 4 vCPUs (AMD EPYC).", "r²SCAN+U single point, 14 runs (44 atoms, spin-polarised): from 12 s (18 k-points) to 31 s (16 k-points) on 16 vCPUs (AMD EPYC), summing to 4.0 min.", "UppASD, classical Heisenberg Monte Carlo temperature scan with the model's ground state and spin waves (2 spins and 16 couplings per cell, supercells of some thousands of spins): 20 s on 16 vCPUs (AMD EPYC).", "Together these used 72 vCPU-minutes."]}}